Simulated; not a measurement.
{"formula": "LiYSiO4", "space_group": "P2_1/c", "property": "spin–orbit splittings at the band edges", "method": {"name": "r²SCAN with spin–orbit coupling", "program": "dft", "known_error": "In our tests on 11 semiconductors with no atom heavier than tellurium, r²SCAN's split-off energies were typically 5% under the measured ones (in Carrier and Wei, arXiv:cond-mat/0403409), while its gaps are usually too narrow, and its spin splittings have had only one test against measurement (Sakano et al., arXiv:1205.3005)."}, "notes": ["The bands, and so the gap, were made self-consistent with spin–orbit coupling, with no atom moved.", "The crystal has an inversion, which with time reversal keeps every level twofold, so no band's spins are split.", "The remaining notes are on the crystal's structure and ground state.", "The gap in r²SCAN is typically 20 to 30% too narrow, by our tests."], "structure": {"cell": {"a": 5.405, "b": 6.181, "c": 10.835, "beta": 113.59}, "sites": [["Li", "4e", 0.0799, 0.1337, 0.4305], ["Y", "4e", 0.4465, 0.6177, 0.6523], ["Si", "4e", 0.0947, 0.6512, 0.3588], ["O", "4e", 0.1843, 0.6633, 0.9747], ["O", "4e", 0.2252, 0.0713, 0.9447], ["O", "4e", 0.2312, 0.1402, 0.2236], ["O", "4e", 0.2393, 0.6613, 0.2518]], "relaxed_in": "r²SCAN", "starting_structure": "a calculated one from the Materials Project"}, "values": {"r²SCAN_gap_without_the_coupling_eV": 5.87, "r²SCAN_gap_with_the_coupling_eV": 5.87, "valence_top_at": "Γ", "conduction_bottom_at": "Γ", "valence_spin_splitting_meV": 0, "valence_spin_splitting_coefficient_α_eV_Å": 0, "conduction_spin_splitting_meV": 0, "conduction_spin_splitting_coefficient_α_eV_Å": 0}, "ground_state": {"method": "r²SCAN", "program": "dft", "energy_above_hull_meV_per_atom": 0, "magnetic_order": "none"}, "notes_on_the_results": {"notes": ["Without the coupling, neither edge is a threefold level that lies clear of the other bands, so no split-off energy is given."]}, "run_times": {"this_property": ["r²SCAN+SOC single point with band energies (28 atoms, 30 k-points, with a search for the band edges over many further k-points): 26 s on 16 vCPUs (AMD EPYC)."]}}